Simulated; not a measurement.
{"formula": "Pb2(SO4)F2", "space_group": "C2/c", "property": "point defect", "of": {"defect": "interstitial O"}, "method": {"name": "r²SCAN supercell at one k-point, searched from several starting structures in PBEsol, corrected for its size, and set against HSE06's band edges", "program": "VASP 6.6.1, with our DFT code for the band edges and the permittivity, and pydefect 0.10.1 for the correction"}, "notes": ["Charges from +2 to −2 were calculated, in a supercell of 54 atoms whose images lie 9.6 Å apart. There, at one mean-value k-point, away from Γ, VASP relaxed 22 defect structures with PBEsol, and then, with r²SCAN, the best at each charge that the defect held. A relaxation stops, often at its first step in the second functional, once it is predicted to gain under 4 meV more in the first or 8 meV in the second, and that gain is counted. One that runs out of steps may have up to 50 meV left. The size correction (after Kumagai and Oba) uses a static permittivity of 20 to 40 by axis.", "The band edges are HSE06's, by our DFT code, 5.1 eV apart. Aligned by the mean electrostatic potential, HSE06's valence-band top lies 0.54 eV below r²SCAN's, and its conduction-band bottom 0.25 eV above r²SCAN's, whose gap is 4.26 eV with the supercell's settings. These values leave out spin–orbit coupling, which narrows the ground state's gap by 0.52 eV. Unless it is said below, a deep level stays put while those edges move, so its depth changes by that edge's shift.", "Each charge's spin was chosen at a k-point that splits degenerate levels, and in PBEsol unless another came close there, so a higher one may be the true one. Only its likeliest places were calculated, so a lower one may have been missed. Only the nearest neighbours are listed, so longer bonds may be left out.", "The remaining notes are on the crystal's structure and ground state.", "The gap in r²SCAN is typically 20 to 30% too narrow, by our tests.", "With spin–orbit coupling a gap in r²SCAN is usually too narrow, so it needn't be nearer the real one than the gap without."], "caution": "Some of these results are doubtful; see the notes after them.", "structure": {"cell": {"a": 14.317, "b": 4.434, "c": 8.643, "beta": 107.91}, "sites": [["Pb", "8f", 0.155, -0.0118, 0.0765], ["S", "4e", 0, 0.5463, 0.25], ["O", "8f", -0.0054, 0.2562, 0.6077], ["O", "8f", 0.0899, 0.3609, 0.2874], ["F", "8f", 0.2471, 0.4677, 0.1209]], "relaxed_in": "r²SCAN", "starting_structure": "a measured one from the Crystallography Open Database"}, "values": {"stable_charges": null, "transition_levels": null, "formation_energy_with_fermi_level_at_valence_band_top_eV": null, "formation_energy_with_fermi_level_in_mid_gap_eV": null}, "ground_state": {"method": "r²SCAN", "program": "our DFT code", "energy_above_hull_meV_per_atom": 0, "magnetic_order": "none"}, "notes_on_the_results": {"notes": ["The defect's levels aren't settled, since at a charge of −2 the whole cell rearranged. Started from the same rearrangement, the perfect supercell gains nothing that matters in PBEsol, so the rearrangement is the defect's own, and reaches too far for this cell.", "The study goes on without counting those runs of the defect, so none of the numbers below is settled. As the Fermi level rises through the gap, the defect's charge goes from +2 to +1, then 0, then −1, then −2. (+2/+1) lies 0.25 eV above the valence-band top and 4.81 eV below the conduction-band bottom. (+1/0) lies 0.51 eV above the valence-band top and 4.54 eV below the conduction-band bottom. (0/−1) lies 1.46 eV above the valence-band top and 3.59 eV below the conduction-band bottom. (−1/−2) lies 3.28 eV above the valence-band top and 1.77 eV below the conduction-band bottom.", "At a charge of −2, it has 1 S at 1.63 Å and 2 Pb at 2.36 Å, and one O atom has moved 0.9 Å away from it. At a charge of −1, with one unpaired electron and 75% of the atoms' spin on one O, it has 2 F at 2.20 to 2.66 Å, 1 O at 2.25 Å, 3 Pb at 2.38 Å and 1 S at 2.67 Å. At a charge of 0, it has 1 O at 1.47 Å. At a charge of +1, with one unpaired electron and 66% of the atoms' spin on two O, it has 1 O at 1.37 Å. At a charge of +2, it has 1 O at 1.38 Å.", "Formation energy, not settled: 2.05 eV with the Fermi level in mid-gap (2.36 eV at the valence-band top and −2.25 eV at the conduction-band bottom), under the conditions of growth that favour the defect most, with a chemical potential, counted from the element at 0 K, of −1.10 eV for O, in equilibrium with O₂ gas at 1000 K and 1 bar. Under the conditions that favour it least, it costs 0.96 eV more. Where the energy is below zero, the defect would form until it had moved the Fermi level.", "At a charge of −2 the defect can capture a hole from the valence-band top, which frees 3.28 eV. Its luminescence isn't settled, since its levels aren't, so these numbers are only for information. The atoms then rearrange, by 14.8 amu^½ Å in mass-weighted distance, and give 2.86 eV to phonons, so the emission peaks at 0.42 eV. Of that relaxation, 0.44 eV is the correction for the cell's size, mostly for the ions' polarisation beyond it. The motion and its forces are only those within the cell. An atom moves by 1.5 Å or more, so that distance is too long if a like site lies nearer. By the forces that set off that motion, the phonons' mean energy is 21 meV, and so the Huang–Rhys factor is 136. That makes the band 0.58 eV wide at half its height in the cold, and 0.93 eV at 300 K. The two states' parabolas cross 0.02 eV up, which is the classical barrier to capture without light. Any error in HSE06's gap passes into these energies.", "At a charge of −2 at least one starting structure didn't settle, or rearranged the whole cell, and is left out. That near the valence-band top, and at so high a charge, (+2/+1) may not lie in the gap at all, given the error of the correction for the cell's size.", "These further numbers aren't settled. Another state at a charge of −2 isn't counted, since the whole cell rearranged. If it is counted, then by r²SCAN's own states, at +2, +1, 0, −1 and −2, (0/−2) lies 1.19 eV above the valence-band top. The formation energy in mid-gap is then 0.45 eV, under the conditions of growth that favour the defect most."], "on_the_method": {"known_error": "This sort of defect wasn't checked systematically, but donors' levels deeper than 0.1 eV were 0.4 eV from measured ones on average, and anion vacancies' 0.6 eV; formation energies were 0.5 eV off for Schottky and Frenkel pairs, nearly all in halides, and a like calculation of neutral oxygen vacancies was 0.8 eV off."}}, "run_times": {"this_property": ["Our DFT code, r²SCAN single point (18 atoms, 36 k-points): 10 s on 4 vCPUs (AMD EPYC).", "Our DFT code, r²SCAN single point (18 atoms, 144 k-points): 8 s on 16 vCPUs (AMD EPYC).", "Our DFT code, HSE06 single point with band energies (18 atoms, 30 k-points, bands at 3 k-points): 94 s on 16 vCPUs (AMD EPYC).", "Our DFT code, r²SCAN single point with band energies (18 atoms, 80 k-points, bands at 4 k-points): 16 s on 4 vCPUs (AMD EPYC).", "Our DFT code, r²SCAN DFPT Γ-point phonons, permittivity and Born charges with their ground state (18 atoms, 36 k-points, further k-points of its own for the field's response): 27 s on 16 vCPUs (AMD EPYC).", "pydefect, finite-size charge corrections, 21 runs: 2 to 3 s each on 4 vCPUs (AMD EPYC), summing to 45 s.", "Its runs, timed or not, include those on the perfect crystal, and any on an element, but not those behind its hull of competing phases."]}}